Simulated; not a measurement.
{"formula": "Li3CuU2Se6", "space_group": "P-1", "property": "relaxed structure and formation energy", "method": {"name": "r²SCAN", "program": "dft", "known_error": "On compounds of Pa to Cm in our tests, with or without rVV10, it missed over 50 measured formation enthalpies by 0.07 to 0.08 eV per atom and 147 volumes by 2.2% on average. Its competing phases and elements may have used any of our builds. Put on one zero, their energies agreed within 0.13 meV per atom in nine of ten, but about one magnetic run in fifty ended in another state."}, "notes": ["A learned potential took the relaxation's first steps, and DFT finished it. No distortion of lower symmetry was looked for, except any that an order of spins or orbitals brings, so the crystal may be unstable against one.", "The values with spin–orbit coupling rest on a further run, with no atom moved and the spins started along c. All the others leave it out. With Pa to Cm we haven't tested the coupling's effect on the formation energy against measurement, and it can differ much between functionals and between programs.", "The hull is built from a list of measured and predicted phases of these elements, in the same method. Most of those were relaxed by a learned potential and then loosely by DFT, which in a few left the potential's cell as it was.", "In our tests the cohesive energies of 22 transition metals missed by 0.4 eV per atom on average, and a compound carries its elements' errors in proportion.", "In our tests the cohesive energies of Th to Cm missed by up to 1 eV per atom.", "A label such as Li1 counts that element's sites, in the structure's order.", "The formation energy is relative to bcc Li, fcc Cu, α-U and trigonal Se.", "Our list of phases has no other structure of this formula, so none was compared.", "A partly filled 5f shell has several states in r²SCAN, and a calculation can end in one that is up to 0.1 eV per atom above the lowest, with another gap and another ranking of the magnetic orders. An order of the 5f electrons can distort a crystal far more here than it really does: in our tests it strained a cubic one by 3.5%.", "The moments on uranium are the spins alone, without the orbital moment, which opposes the spin and is usually as large or larger. The real moments on uranium, and their order, may be quite different, or they may vanish.", "Uranium has no stable isotope, so this crystal is radioactive.", "r²SCAN can give a metal moments that are too large, or that the real one lacks, and can choose the wrong order."], "caution": "Some of these results are doubtful; see the notes after them.", "structure": {"cell": {"a": 7.177, "b": 7.939, "c": 10.629, "alpha": 80.23, "beta": 77.9, "gamma": 73.29}, "sites": [["Li", "2i", 0.2105, 0.4261, 0.0927], ["Li", "2i", 0.2249, 0.0866, 0.4286], ["Li", "2i", 0.229, 0.7653, 0.7491], ["Cu", "2i", 0.4491, 0.2021, 0.7249], ["U", "2i", 0.2458, 0.5812, 0.4195], ["U", "2i", 0.2465, 0.9205, 0.0814], ["Se", "2i", 0.0072, 0.4065, 0.3412], ["Se", "2i", 0.0143, 0.7516, 0.9873], ["Se", "2i", 0.0163, 0.914, 0.3312], ["Se", "2i", 0.484, 0.5836, 0.1688], ["Se", "2i", 0.4917, 0.7524, 0.506], ["Se", "2i", 0.4956, 0.0899, 0.1636]], "relaxed_in": "r²SCAN", "before_relaxation": {"source": "a calculated one from the Alexandria database", "left_out_as_compressed": true, "compared_with": "the relaxed cell, which is over 3% larger"}}, "values": {"formation_energy_eV_per_atom": -1.338, "energy_above_hull_meV_per_atom": 33, "cohesive_energy_eV_per_atom": 4.23, "band_gap_eV": 0.0, "states_at_fermi_level_per_eV_per_atom": 0.18, "unenhanced_sommerfeld_coefficient_mJ_per_K2_per_mol_of_atoms": 0.43, "density_g_per_cm3": 6.1, "volume_Å3_per_atom": 23.47, "magnetic_order": "ferromagnetic", "kind_of_order_is_decided_in_this_method": false, "net_moment_μB_per_formula_unit": 4.0, "formation_energy_with_spin_orbit_eV_per_atom": -1.341, "band_gap_with_spin_orbit_eV": 0.0, "states_at_fermi_level_with_spin_orbit_per_eV_per_atom": 0.18, "dimensions_of_bonding": 3, "is_polar": false, "nearest_neighbours_Å": {"Cu–Se": 2.38, "Li–Se": 2.68, "U–Se": 2.8}, "neighbours": {"Li1, Li2 and Li3": "6 Se at 2.68 to 3.16 Å [LiSe₆ octahedron, uneven bonds, angles 82 to 102°]", "Cu": "3 Se (2 at 2.38 and 1 at 2.40 Å), 2 U at 3.15 and 3.16 Å and 1 Li at 3.16 Å", "U1 and U2": "6 Se at 2.80 to 2.88 Å and 1 Cu at 3.15 to 3.16 Å [USe₆ octahedron, angles 87 to 95°]", "Se1 and Se3": "3 Li at 2.70 to 2.85 Å and 2 U at 2.80 to 2.82 Å", "Se2": "3 Li (1 at 2.68, 1 at 2.74 and 1 at 2.76 Å) and 2 U at 2.82 and 2.83 Å", "Se4, Se5 and Se6": "1 Cu at 2.38 to 2.40 Å, 2 U at 2.85 to 2.88 Å and 3 Li at 2.86 to 3.16 Å"}, "shortest_distances_of_other_pairs_Å": {"Li–Li": 3.75, "Li–U": 3.87}, "lowest_mixture_of_other_formulas": [{"formula": "Li2USe3", "space_group": "C2/m", "share_of_atoms": 0.75, "formation_energy_eV_per_atom": -1.53, "structure_is_by_analogy": true}, {"formula": "Cu2U3Se7", "space_group": "P6_3", "share_of_atoms": 0.136, "formation_energy_eV_per_atom": -1.254, "structure_is_from": "the Materials Project"}, {"formula": "Cu7USe6", "space_group": "R3", "share_of_atoms": 0.106, "formation_energy_eV_per_atom": -0.495, "structure_is_by_analogy": true}, {"formula": "Cu", "share_of_atoms": 0.008}], "energy_above_that_mixture_meV_per_atom": 33}, "notes_on_the_results": {"notes": ["The states at the Fermi level are averaged over about 0.1 eV. Its bands overlap so little that this average may be what gives it most of them, so they and the Sommerfeld coefficient are only rough.", "The crystal's relaxation began in space group C2/m with 12 atoms in the primitive cell, and didn't keep that symmetry.", "Through their 6 Se, Li1 and Li3 each share edges with 6 Li and 4 U, and corners with 3 Cu and 4 U. Through its 6 Se, Li2 shares edges with 6 Li, 1 Cu and 4 U, and corners with 1 Cu and 4 U. Through its 3 Se, Cu shares edges with 1 Li and 2 U, and corners with 7 Li and 2 U. Through its 6 Se, each U shares edges with 6 Li, 1 Cu and 3 U, and corners with 6 Li and 1 Cu.", "The magnetic order is undecided, since an order that lay near or below parallel spins in rougher runs has no final run on this structure.", "The gap depends on the magnetic order: on the k-points of the final runs in r²SCAN, an order with opposed spins at +19.1 meV per U has a gap of about 0.4 eV, where the given order has none.", "It has no gap, as the valence and conduction bands overlap, by at least 0.05 eV. r²SCAN puts the filled 5f levels of uranium too high and the empty ones too low, which can close a gap, and then makes its magnetic order unreliable.", "With spin–orbit coupling any gap is at most 0.02 eV.", "Its bands, in r²SCAN, touch or overlap only slightly, and that functional can close a real gap."]}, "run_times": {"relaxation_and_ground_state": ["The learned potential PET-OMat, first guess at the structure, which DFT may not use (12 atoms): 5 s on 4 vCPUs (AMD EPYC).", "r²SCAN single point (12 atoms, 36 k-points, spin-polarised): 27 s on 4 vCPUs (Intel Xeon).", "r²SCAN single point, 24 runs: from 12 s (12 atoms, 192 k-points, light settings) to 13 min (48 atoms, 128 k-points, spin-polarised) on 16 vCPUs, summing to 57 min.", "r²SCAN relaxation, 4 runs (spin-polarised): from 5.0 min (12 atoms, 180 k-points, 8 steps) to 69 min (48 atoms, 36 k-points, 8 steps) on 16 vCPUs (Intel Xeon), summing to 2.1 h.", "r²SCAN single point, 2 runs (spin-polarised, light settings): 51 s (24 atoms, 96 k-points) and 78 s (12 atoms, 192 k-points) on 16 vCPUs (Intel Xeon).", "r²SCAN single point with band energies, 4 runs (24 atoms, 168 k-points, spin-polarised): from 74 s (bands at 15 k-points) to 7.0 min (bands at 238 k-points) on 16 vCPUs, summing to 13 min.", "r²SCAN single point with density of states (24 atoms, 40 k-points, 320-point k-mesh for the density of states, spin-polarised): 4.2 min on 16 vCPUs (Intel Xeon).", "r²SCAN+SOC single point with density of states (24 atoms, 40 k-points, 320-point k-mesh for the density of states): 23 min on 16 vCPUs (AMD EPYC).", "r²SCAN+SOC single point with band energies (24 atoms, 40 k-points, bands at 21 k-points): 82 s on 16 vCPUs (AMD EPYC).", "Together these used 61 vCPU-hours."]}}